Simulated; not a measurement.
{"series": "The ions of HfX3, in the gas", "what_changes": "the ligand X", "about": "These values are gathered from the members' own records, and the series may have further members that aren't given here. A pair of members is compared in the methods that have both. The methods disagree on it if two put it in opposite orders, each by more than any stated margin, and it's otherwise too close to tell if one is within that margin. Signs are counted likewise. A percentage is null where the mean size is within the margin. Agreement between methods doesn't show that they're right.", "quantities": [{"quantity": "the vertical ionisation energy, in eV", "methods_and_checks": ["Single points in PySCF, in a triple-zeta basis with diffuse functions (quadruple zeta for CCSD(T)), on ωB97X-D3(BJ) structures, with a shared spin–orbit shift and, unless the value is vertical, zero-point energy. A member may never have been made. The check that follows covers only the members that are marked as within it. On 24 measured vertical ionisation energies of transition metals' compounds (d⁰ and d¹⁰ halides and oxides, metallocenes and two carbonyls), ωB97M-V is off by a mean of 0.22 eV (2.3%), which passes the limit of 5% that was set beforehand, as do its trends."], "members": [{"member": "HfH3 (X = H)", "ωB97M-V": 7.7, "PBE0-D3(BJ)": 7.78, "r²SCAN-D4": 7.91, "B2GP-PLYP-D3(BJ)": 7.74, "CCSD(T)": 7.69}, {"member": "HfMe3 (X = Me)", "ωB97M-V": 6.52, "PBE0-D3(BJ)": 6.55, "r²SCAN-D4": 6.62, "B2GP-PLYP-D3(BJ)": 6.54, "CCSD(T)": 6.58}, {"member": "HfF3 (X = F)", "ωB97M-V": 8.34, "PBE0-D3(BJ)": 8.46, "r²SCAN-D4": 8.49, "B2GP-PLYP-D3(BJ)": 8.38, "CCSD(T)": 8.32}, {"member": "HfCl3 (X = Cl)", "ωB97M-V": 8.03, "PBE0-D3(BJ)": 8.06, "r²SCAN-D4": 8.1, "B2GP-PLYP-D3(BJ)": 8.01, "CCSD(T)": 8.01}, {"member": "HfBr3 (X = Br)", "ωB97M-V": 7.84, "PBE0-D3(BJ)": 7.8, "r²SCAN-D4": 7.85, "B2GP-PLYP-D3(BJ)": 7.73, "CCSD(T)": 7.77}, {"member": "HfI3 (X = I)", "ωB97M-V": 7.49, "PBE0-D3(BJ)": 7.38, "r²SCAN-D4": 7.42, "B2GP-PLYP-D3(BJ)": 7.26, "CCSD(T)": 7.31}, {"member": "Hf(NCO)3 (X = NCO, isocyanato)", "ωB97M-V": 7.62, "PBE0-D3(BJ)": 7.64, "r²SCAN-D4": 7.65, "B2GP-PLYP-D3(BJ)": 7.57}, {"member": "Hf(NH2)3 (X = NH2, amido)", "ωB97M-V": 5.91, "PBE0-D3(BJ)": 5.97, "r²SCAN-D4": 6.02, "B2GP-PLYP-D3(BJ)": 5.9, "CCSD(T)": 5.95}, {"member": "Hf(NMe2)3 (X = NMe2, dimethylamido)", "ωB97M-V": 5.41, "PBE0-D3(BJ)": 5.42, "r²SCAN-D4": 5.45, "B2GP-PLYP-D3(BJ)": 5.33}, {"member": "Hf(NEtMe)3 (X = NEtMe, ethylmethylamido)", "ωB97M-V": 5.3, "PBE0-D3(BJ)": 5.31, "r²SCAN-D4": 5.33, "B2GP-PLYP-D3(BJ)": 5.22}, {"member": "Hf(NEt2)3 (X = NEt2, diethylamido)", "ωB97M-V": 5.16, "PBE0-D3(BJ)": 5.17, "r²SCAN-D4": 5.19, "B2GP-PLYP-D3(BJ)": 5.08}, {"member": "Hf(OH)3 (X = OH, hydroxo)", "ωB97M-V": 6.6, "PBE0-D3(BJ)": 6.7, "r²SCAN-D4": 6.76, "B2GP-PLYP-D3(BJ)": 6.62, "CCSD(T)": 6.62}, {"member": "Hf(OMe)3 (X = OMe, methoxo)", "ωB97M-V": 6.22, "PBE0-D3(BJ)": 6.28, "r²SCAN-D4": 6.34, "B2GP-PLYP-D3(BJ)": 6.17, "CCSD(T)": 6.2}, {"member": "Hf(OEt)3 (X = OEt, ethoxo)", "ωB97M-V": 6.1, "PBE0-D3(BJ)": 6.15, "r²SCAN-D4": 6.22, "B2GP-PLYP-D3(BJ)": 6.05}, {"member": "Hf(OiPr)3 (X = OiPr, isopropoxo)", "ωB97M-V": 6.01, "PBE0-D3(BJ)": 6.05, "r²SCAN-D4": 6.12, "B2GP-PLYP-D3(BJ)": 5.95}, {"member": "Hf(OtBu)3 (X = OtBu, tert-butoxo)", "ωB97M-V": 5.91, "PBE0-D3(BJ)": 5.94, "r²SCAN-D4": 6.01, "B2GP-PLYP-D3(BJ)": 5.84}, {"member": "Hf(SH)3 (X = SH, sulfanyl)", "ωB97M-V": 7.33, "PBE0-D3(BJ)": 7.33, "r²SCAN-D4": 7.38, "B2GP-PLYP-D3(BJ)": 7.27, "CCSD(T)": 7.31}], "agreement": {"margin": 0.05, "all methods": {"on_each_member's_sign": {"agree": 17, "disagree": 0}, "on_each_pair's_order": {"agree": 131, "disagree": 1, "too_close_to_tell": 4}}, "PBE0-D3(BJ) against ωB97M-V": {"on_each_member's_sign": {"agree": 17, "disagree": 0}, "on_each_pair's_order": {"agree": 133, "disagree": 0, "too_close_to_tell": 3}, "mean_difference": 0.0294, "mean_absolute_difference_as_percent_of_the_mean_size": 0.7, "mean_absolute_difference_in_changes_between_members_as_percent_of_their_mean_size": 4.8}, "r²SCAN-D4 against ωB97M-V": {"on_each_member's_sign": {"agree": 17, "disagree": 0}, "on_each_pair's_order": {"agree": 133, "disagree": 1, "too_close_to_tell": 2}, "mean_difference": 0.0806, "mean_absolute_difference_as_percent_of_the_mean_size": 1.3, "mean_absolute_difference_in_changes_between_members_as_percent_of_their_mean_size": 6.3}, "B2GP-PLYP-D3(BJ) against ωB97M-V": {"on_each_member's_sign": {"agree": 17, "disagree": 0}, "on_each_pair's_order": {"agree": 132, "disagree": 0, "too_close_to_tell": 4}, "mean_difference": -0.0488, "mean_absolute_difference_as_percent_of_the_mean_size": 0.9, "mean_absolute_difference_in_changes_between_members_as_percent_of_their_mean_size": 5.8}, "CCSD(T) against ωB97M-V": {"on_each_member's_sign": {"agree": 10, "disagree": 0}, "on_each_pair's_order": {"agree": 43, "disagree": 0, "too_close_to_tell": 2}, "mean_difference": -0.022, "mean_absolute_difference_as_percent_of_the_mean_size": 0.6, "mean_absolute_difference_in_changes_between_members_as_percent_of_their_mean_size": 7.1}}}, {"quantity": "the adiabatic ionisation energy, in eV", "methods_and_checks": ["Single points in PySCF, in a triple-zeta basis with diffuse functions (quadruple zeta for CCSD(T)), on ωB97X-D3(BJ) structures, with a shared spin–orbit shift and, unless the value is vertical, zero-point energy. A member may never have been made. Each ion has the lowest form that any start reached. Other isomers weren't searched for, and may lie lower. The check that follows covers only the members that are marked as within it. On 23 measured adiabatic ionisation energies of transition metals' compounds (small oxides, carbonyls, Cp compounds and three monofluorides), ωB97M-V is off by a mean of 0.22 eV (2.9%), which passes the limit of 5% that was set beforehand, as do its trends."], "members": [{"member": "HfH3 (X = H)", "ωB97M-V": 7.31, "PBE0-D3(BJ)": 7.35, "r²SCAN-D4": 7.45, "B2GP-PLYP-D3(BJ)": 7.31, "CCSD(T)": 7.31}, {"member": "HfMe3 (X = Me)", "ωB97M-V": 6.19, "PBE0-D3(BJ)": 6.17, "r²SCAN-D4": 6.19, "B2GP-PLYP-D3(BJ)": 6.18, "CCSD(T)": 6.27}, {"member": "HfF3 (X = F)", "ωB97M-V": 7.99, "PBE0-D3(BJ)": 8.05, "r²SCAN-D4": 8.05, "B2GP-PLYP-D3(BJ)": 8.05, "CCSD(T)": 8.03}, {"member": "HfCl3 (X = Cl)", "ωB97M-V": 7.78, "PBE0-D3(BJ)": 7.75, "r²SCAN-D4": 7.78, "B2GP-PLYP-D3(BJ)": 7.75, "CCSD(T)": 7.8}, {"member": "HfBr3 (X = Br)", "ωB97M-V": 7.61, "PBE0-D3(BJ)": 7.54, "r²SCAN-D4": 7.57, "B2GP-PLYP-D3(BJ)": 7.51, "CCSD(T)": 7.6}, {"member": "HfI3 (X = I)", "ωB97M-V": 7.39, "PBE0-D3(BJ)": 7.25, "r²SCAN-D4": 7.3, "B2GP-PLYP-D3(BJ)": 7.16, "CCSD(T)": 7.27}, {"member": "Hf(NCO)3 (X = NCO, isocyanato)", "ωB97M-V": 7.18, "PBE0-D3(BJ)": 7.16, "r²SCAN-D4": 7.18, "B2GP-PLYP-D3(BJ)": 7.17}, {"member": "Hf(NH2)3 (X = NH2, amido)", "ωB97M-V": 5.76, "PBE0-D3(BJ)": 5.79, "r²SCAN-D4": 5.83, "B2GP-PLYP-D3(BJ)": 5.78, "CCSD(T)": 5.86}, {"member": "Hf(NMe2)3 (X = NMe2, dimethylamido)", "ωB97M-V": 5.23, "PBE0-D3(BJ)": 5.24, "r²SCAN-D4": 5.25, "B2GP-PLYP-D3(BJ)": 5.17}, {"member": "Hf(NEtMe)3 (X = NEtMe, ethylmethylamido)", "note": "Hf(NEtMe)3⁺ has 2 new Hf–C contacts at a bonding distance (2.69 Å). So this value isn't comparable with an intact ion's.", "ωB97M-V": 4.81, "PBE0-D3(BJ)": 4.81, "r²SCAN-D4": 4.82, "B2GP-PLYP-D3(BJ)": 4.74}, {"member": "Hf(NEt2)3 (X = NEt2, diethylamido)", "note": "Hf(NEt2)3⁺ has 3 new Hf–C contacts at a bonding distance (2.68, 2.69, 2.73 Å). So this value isn't comparable with an intact ion's.", "ωB97M-V": 4.57, "PBE0-D3(BJ)": 4.6, "r²SCAN-D4": 4.62, "B2GP-PLYP-D3(BJ)": 4.54}, {"member": "Hf(OH)3 (X = OH, hydroxo)", "ωB97M-V": 6.38, "PBE0-D3(BJ)": 6.42, "r²SCAN-D4": 6.46, "B2GP-PLYP-D3(BJ)": 6.42, "CCSD(T)": 6.45}, {"member": "Hf(OMe)3 (X = OMe, methoxo)", "ωB97M-V": 5.93, "PBE0-D3(BJ)": 5.97, "r²SCAN-D4": 5.99, "B2GP-PLYP-D3(BJ)": 5.9, "CCSD(T)": 5.96}, {"member": "Hf(OEt)3 (X = OEt, ethoxo)", "ωB97M-V": 5.79, "PBE0-D3(BJ)": 5.81, "r²SCAN-D4": 5.83, "B2GP-PLYP-D3(BJ)": 5.75}, {"member": "Hf(OiPr)3 (X = OiPr, isopropoxo)", "ωB97M-V": 5.66, "PBE0-D3(BJ)": 5.67, "r²SCAN-D4": 5.7, "B2GP-PLYP-D3(BJ)": 5.62}, {"member": "Hf(OtBu)3 (X = OtBu, tert-butoxo)", "ωB97M-V": 5.59, "PBE0-D3(BJ)": 5.58, "r²SCAN-D4": 5.62, "B2GP-PLYP-D3(BJ)": 5.54}, {"member": "Hf(SH)3 (X = SH, sulfanyl)", "ωB97M-V": 6.98, "PBE0-D3(BJ)": 6.93, "r²SCAN-D4": 6.95, "B2GP-PLYP-D3(BJ)": 6.89, "CCSD(T)": 6.98}], "agreement": {"margin": 0.05, "all methods": {"on_each_member's_sign": {"agree": 17, "disagree": 0}, "on_each_pair's_order": {"agree": 133, "disagree": 1, "too_close_to_tell": 2}}, "PBE0-D3(BJ) against ωB97M-V": {"on_each_member's_sign": {"agree": 17, "disagree": 0}, "on_each_pair's_order": {"agree": 134, "disagree": 1, "too_close_to_tell": 1}, "mean_difference": -0.00353, "mean_absolute_difference_as_percent_of_the_mean_size": 0.6, "mean_absolute_difference_in_changes_between_members_as_percent_of_their_mean_size": 4.3}, "r²SCAN-D4 against ωB97M-V": {"on_each_member's_sign": {"agree": 17, "disagree": 0}, "on_each_pair's_order": {"agree": 134, "disagree": 1, "too_close_to_tell": 1}, "mean_difference": 0.0259, "mean_absolute_difference_as_percent_of_the_mean_size": 0.7, "mean_absolute_difference_in_changes_between_members_as_percent_of_their_mean_size": 4.8}, "B2GP-PLYP-D3(BJ) against ωB97M-V": {"on_each_member's_sign": {"agree": 17, "disagree": 0}, "on_each_pair's_order": {"agree": 133, "disagree": 1, "too_close_to_tell": 2}, "mean_difference": -0.0394, "mean_absolute_difference_as_percent_of_the_mean_size": 0.8, "mean_absolute_difference_in_changes_between_members_as_percent_of_their_mean_size": 5.5}, "CCSD(T) against ωB97M-V": {"on_each_member's_sign": {"agree": 10, "disagree": 0}, "on_each_pair's_order": {"agree": 44, "disagree": 0, "too_close_to_tell": 1}, "mean_difference": 0.021, "mean_absolute_difference_as_percent_of_the_mean_size": 0.7, "mean_absolute_difference_in_changes_between_members_as_percent_of_their_mean_size": 7.1}}}, {"quantity": "the adiabatic electron affinity, in eV", "methods_and_checks": ["Single points in PySCF, in a triple-zeta basis with diffuse functions (quadruple zeta for CCSD(T)), on ωB97X-D3(BJ) structures, with a shared spin–orbit shift and, unless the value is vertical, zero-point energy. A member may never have been made. Each ion has the lowest form that any start reached. Other isomers weren't searched for, and may lie lower. The check that follows covers only the members that are marked as within it. On 36 measured adiabatic electron affinities of transition metals' compounds (mostly oxides and carbonyls, with only two halides), ωB97M-V is off by a mean of 0.20 eV (9.8%), which passes the limit of 12% that was set beforehand, as do its trends."], "members": [{"member": "HfH3 (X = H)", "note": "It's within the check. The triplet of HfH3⁻ lies too close to its singlet to be sure of its spin. In the reference determinant of CCSD(T), HfH3⁻ is a mixture of spins (⟨S²⟩ is 0.38, against 0.00 for a pure singlet), which makes CCSD(T) less sure.", "ωB97M-V": 0.44, "PBE0-D3(BJ)": 0.51, "r²SCAN-D4": 0.61, "B2GP-PLYP-D3(BJ)": 0.49, "CCSD(T)": 0.63}, {"member": "HfMe3 (X = Me)", "ωB97M-V": 0.42, "PBE0-D3(BJ)": 0.38, "r²SCAN-D4": 0.35, "B2GP-PLYP-D3(BJ)": 0.53, "CCSD(T)": 0.68}, {"member": "HfF3 (X = F)", "ωB97M-V": 1.24, "PBE0-D3(BJ)": 1.12, "r²SCAN-D4": 1.02, "B2GP-PLYP-D3(BJ)": 1.23, "CCSD(T)": 1.33}, {"member": "HfCl3 (X = Cl)", "ωB97M-V": 1.34, "PBE0-D3(BJ)": 1.2, "r²SCAN-D4": 1.1, "B2GP-PLYP-D3(BJ)": 1.33, "CCSD(T)": 1.45}, {"member": "HfBr3 (X = Br)", "ωB97M-V": 1.38, "PBE0-D3(BJ)": 1.23, "r²SCAN-D4": 1.21, "B2GP-PLYP-D3(BJ)": 1.36, "CCSD(T)": 1.5}, {"member": "HfI3 (X = I)", "note": "The triplet of HfI3⁻ lies too close to its singlet to be sure of its spin. In ωB97M-V, HfI3⁻ is a mixture of spins (⟨S²⟩ is 0.46, against 0.00 for a pure singlet), and no energy is corrected for that.", "ωB97M-V": 1.52, "PBE0-D3(BJ)": 1.39, "r²SCAN-D4": 1.4, "B2GP-PLYP-D3(BJ)": 1.32, "CCSD(T)": 1.45}, {"member": "Hf(NCO)3 (X = NCO, isocyanato)", "ωB97M-V": 1.44, "PBE0-D3(BJ)": 1.3, "r²SCAN-D4": 1.2, "B2GP-PLYP-D3(BJ)": 1.45}, {"member": "Hf(NH2)3 (X = NH2, amido)", "ωB97M-V": 0.2, "PBE0-D3(BJ)": 0.15, "r²SCAN-D4": 0.08, "B2GP-PLYP-D3(BJ)": 0.32, "CCSD(T)": 0.42}, {"member": "Hf(NMe2)3 (X = NMe2, dimethylamido)", "note": "Hf(NMe2)3⁻ holds its electron so weakly that more diffuse functions might bind it markedly more.", "ωB97M-V": 0.11, "PBE0-D3(BJ)": 0.1, "r²SCAN-D4": 0.08, "B2GP-PLYP-D3(BJ)": 0.21}, {"member": "Hf(NEtMe)3 (X = NEtMe, ethylmethylamido)", "note": "Hf(NEtMe)3⁻ holds its electron so weakly that more diffuse functions might bind it markedly more.", "ωB97M-V": 0.07, "PBE0-D3(BJ)": 0.03, "r²SCAN-D4": 0.03, "B2GP-PLYP-D3(BJ)": 0.14}, {"member": "Hf(NEt2)3 (X = NEt2, diethylamido)", "note": "Hf(NEt2)3⁻ holds its electron so weakly that more diffuse functions might bind it markedly more.", "ωB97M-V": 0.06, "PBE0-D3(BJ)": 0.01, "r²SCAN-D4": -0.01, "B2GP-PLYP-D3(BJ)": 0.07}, {"member": "Hf(OH)3 (X = OH, hydroxo)", "ωB97M-V": 0.44, "PBE0-D3(BJ)": 0.42, "r²SCAN-D4": 0.34, "B2GP-PLYP-D3(BJ)": 0.46, "CCSD(T)": 0.54}, {"member": "Hf(OMe)3 (X = OMe, methoxo)", "ωB97M-V": 0.34, "PBE0-D3(BJ)": 0.29, "r²SCAN-D4": 0.22, "B2GP-PLYP-D3(BJ)": 0.37, "CCSD(T)": 0.48}, {"member": "Hf(OEt)3 (X = OEt, ethoxo)", "ωB97M-V": 0.33, "PBE0-D3(BJ)": 0.27, "r²SCAN-D4": 0.22, "B2GP-PLYP-D3(BJ)": 0.35}, {"member": "Hf(OiPr)3 (X = OiPr, isopropoxo)", "ωB97M-V": 0.34, "PBE0-D3(BJ)": 0.27, "r²SCAN-D4": 0.23, "B2GP-PLYP-D3(BJ)": 0.35}, {"member": "Hf(OtBu)3 (X = OtBu, tert-butoxo)", "ωB97M-V": 0.38, "PBE0-D3(BJ)": 0.3, "r²SCAN-D4": 0.27, "B2GP-PLYP-D3(BJ)": 0.39}, {"member": "Hf(SH)3 (X = SH, sulfanyl)", "note": "Hf(SH)3⁻ has 1 stretched or broken S–H bond (3.37 Å) and 1 new Hf–H contact at a bonding distance (1.89 Å). So this value isn't comparable with an intact ion's.", "ωB97M-V": 3.53, "PBE0-D3(BJ)": 3.43, "r²SCAN-D4": 3.47, "B2GP-PLYP-D3(BJ)": 3.61, "CCSD(T)": 3.63}], "agreement": {"margin": 0.05, "all methods": {"on_each_member's_sign": {"agree": 15, "disagree": 0, "too_close_to_tell": 2}, "on_each_pair's_order": {"agree": 113, "disagree": 1, "too_close_to_tell": 22}}, "PBE0-D3(BJ) against ωB97M-V": {"on_each_member's_sign": {"agree": 15, "disagree": 0, "too_close_to_tell": 2}, "on_each_pair's_order": {"agree": 121, "disagree": 0, "too_close_to_tell": 15}, "mean_difference": -0.0694, "mean_absolute_difference_as_percent_of_the_mean_size": 9.7, "mean_absolute_difference_in_changes_between_members_as_percent_of_their_mean_size": 7.5}, "r²SCAN-D4 against ωB97M-V": {"on_each_member's_sign": {"agree": 15, "disagree": 0, "too_close_to_tell": 2}, "on_each_pair's_order": {"agree": 119, "disagree": 0, "too_close_to_tell": 17}, "mean_difference": -0.104, "mean_absolute_difference_as_percent_of_the_mean_size": 15.5, "mean_absolute_difference_in_changes_between_members_as_percent_of_their_mean_size": 11.5}, "B2GP-PLYP-D3(BJ) against ωB97M-V": {"on_each_member's_sign": {"agree": 17, "disagree": 0}, "on_each_pair's_order": {"agree": 116, "disagree": 1, "too_close_to_tell": 19}, "mean_difference": 0.0235, "mean_absolute_difference_as_percent_of_the_mean_size": 6.5, "mean_absolute_difference_in_changes_between_members_as_percent_of_their_mean_size": 8.5}, "CCSD(T) against ωB97M-V": {"on_each_member's_sign": {"agree": 10, "disagree": 0}, "on_each_pair's_order": {"agree": 39, "disagree": 0, "too_close_to_tell": 6}, "mean_difference": 0.126, "mean_absolute_difference_as_percent_of_the_mean_size": 12.9, "mean_absolute_difference_in_changes_between_members_as_percent_of_their_mean_size": 9.6}}}, {"quantity": "the peak of the total cross section for ionisation by electrons, in Å²", "methods_and_checks": ["The binary-encounter-Bethe (BEB) model, on PySCF's Hartree–Fock orbitals with its threshold moved to DFT's ionisation energy, or on G₀W₀'s levels from ωB97X-D3(BJ). Both have core potentials beyond Ne. On 1 measured peak cross section of a transition metal's compound, BEB on Hartree–Fock's levels is off by 0.30 Å² (2.0%), but that is too few to judge."], "members": [{"member": "HfH3 (X = H)", "BEB on Hartree–Fock's levels": 6.69, "BEB on G₀W₀'s levels": 7.15}, {"member": "HfMe3 (X = Me)", "BEB on Hartree–Fock's levels": 14.4, "BEB on G₀W₀'s levels": 16.2}, {"member": "HfF3 (X = F)", "BEB on Hartree–Fock's levels": 6.42, "BEB on G₀W₀'s levels": 7.66}, {"member": "HfCl3 (X = Cl)", "BEB on Hartree–Fock's levels": 13.0, "BEB on G₀W₀'s levels": 14.5}, {"member": "HfBr3 (X = Br)", "BEB on Hartree–Fock's levels": 15.6, "BEB on G₀W₀'s levels": 17.2}, {"member": "HfI3 (X = I)", "BEB on Hartree–Fock's levels": 19.5, "BEB on G₀W₀'s levels": 21.3}, {"member": "Hf(NCO)3 (X = NCO, isocyanato)", "BEB on Hartree–Fock's levels": 15.5, "BEB on G₀W₀'s levels": 18.0}, {"member": "Hf(NH2)3 (X = NH2, amido)", "BEB on Hartree–Fock's levels": 12.8, "BEB on G₀W₀'s levels": 14.7}, {"member": "Hf(NMe2)3 (X = NMe2, dimethylamido)", "BEB on Hartree–Fock's levels": 28.1, "BEB on G₀W₀'s levels": 32.3}, {"member": "Hf(NEtMe)3 (X = NEtMe, ethylmethylamido)", "BEB on Hartree–Fock's levels": 35.7, "BEB on G₀W₀'s levels": 41.3}, {"member": "Hf(NEt2)3 (X = NEt2, diethylamido)", "BEB on Hartree–Fock's levels": 43.3, "BEB on G₀W₀'s levels": 50.2}, {"member": "Hf(OH)3 (X = OH, hydroxo)", "BEB on Hartree–Fock's levels": 9.74, "BEB on G₀W₀'s levels": 11.4}, {"member": "Hf(OMe)3 (X = OMe, methoxo)", "BEB on Hartree–Fock's levels": 17.3, "BEB on G₀W₀'s levels": 20.0}, {"member": "Hf(OEt)3 (X = OEt, ethoxo)", "BEB on Hartree–Fock's levels": 24.8, "BEB on G₀W₀'s levels": 28.6}, {"member": "Hf(OiPr)3 (X = OiPr, isopropoxo)", "BEB on Hartree–Fock's levels": 32.2, "BEB on G₀W₀'s levels": 37.2}, {"member": "Hf(OtBu)3 (X = OtBu, tert-butoxo)", "BEB on Hartree–Fock's levels": 39.6, "BEB on G₀W₀'s levels": 45.9}, {"member": "Hf(SH)3 (X = SH, sulfanyl)", "BEB on Hartree–Fock's levels": 16.2, "BEB on G₀W₀'s levels": 17.9}], "agreement": {"BEB on G₀W₀'s levels against BEB on Hartree–Fock's levels": {"on_each_member's_sign": {"agree": 17, "disagree": 0}, "on_each_pair's_order": {"agree": 132, "disagree": 4}, "mean_difference": 2.98, "mean_absolute_difference_as_percent_of_the_mean_size": 14.4, "mean_absolute_difference_in_changes_between_members_as_percent_of_their_mean_size": 16.8}}}, {"quantity": "the mean static electronic polarisability, in Å³", "methods_and_checks": ["ωB97M-V without its VV10 term, in PySCF, with all electrons in x2c-TZVPPall and diffuse functions. The polarisability is the electronic part alone, from the dipole in small static fields. The check that follows covers only the members that are marked as within it. On 16 measured polarisabilities (of hydrides, halides, three metallocenes and OsO4), ωB97M-V is off by a mean of 0.31 Å³ (3.6%), which passes the limit of 6% that was set beforehand, as do its trends."], "members": [{"member": "HfH3 (X = H)", "ωB97M-V": 8.48}, {"member": "HfMe3 (X = Me)", "ωB97M-V": 14.5}, {"member": "HfF3 (X = F)", "ωB97M-V": 6.78}, {"member": "HfCl3 (X = Cl)", "ωB97M-V": 12.6}, {"member": "HfBr3 (X = Br)", "ωB97M-V": 15.9}, {"member": "HfI3 (X = I)", "ωB97M-V": 21.9}, {"member": "Hf(NCO)3 (X = NCO, isocyanato)", "ωB97M-V": 17.4}, {"member": "Hf(NH2)3 (X = NH2, amido)", "ωB97M-V": 12.5}, {"member": "Hf(NMe2)3 (X = NMe2, dimethylamido)", "ωB97M-V": 24.3}, {"member": "Hf(NEtMe)3 (X = NEtMe, ethylmethylamido)", "ωB97M-V": 29.2}, {"member": "Hf(NEt2)3 (X = NEt2, diethylamido)", "ωB97M-V": 34.7}, {"member": "Hf(OH)3 (X = OH, hydroxo)", "ωB97M-V": 9.58}, {"member": "Hf(OMe)3 (X = OMe, methoxo)", "ωB97M-V": 16.1}, {"member": "Hf(OEt)3 (X = OEt, ethoxo)", "ωB97M-V": 21.5}, {"member": "Hf(OiPr)3 (X = OiPr, isopropoxo)", "ωB97M-V": 26.8}, {"member": "Hf(OtBu)3 (X = OtBu, tert-butoxo)", "ωB97M-V": 32.0}, {"member": "Hf(SH)3 (X = SH, sulfanyl)", "ωB97M-V": 16.7}]}]}